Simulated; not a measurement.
{"formula": "HgCr2Se4", "space_group": "Fd-3m", "property": "magnetic ground state among collinear orders", "method": {"name": "r²SCAN", "program": "dft", "known_error": "On metals of V to Ni other than oxides and halides in our tests, it told rightly whether a magnet has a net moment or is an antiferromagnet in 82 of 96, made strong magnets' net moments 14% too large on average, and gave moments to 13 of 22 that have no magnetic order. Its competing phases and elements may have used one too. Put on one zero, their energies agreed within 0.13 meV per atom in nine of ten, but about one magnetic run in fifty ended in another state."}, "notes": ["The moments are spins alone, and a site's is that within a sphere whose radius is about 0.4 of its atom's shortest bond.", "The values with spin–orbit coupling rest on a further run, with no atom moved and the spins started along c. All the others leave it out.", "In our tests r²SCAN made most magnetic metals' net moments too large, a few by over half. A weak moment can be several times too large, and even a large one may not be real."], "caution": "Some of these results are doubtful; see the notes after them.", "values": {"magnetic_order": "ferromagnetic", "kind_of_order_is_decided_in_this_method": true, "net_moment_μB_per_formula_unit": 6.0, "magnetisation_T": 0.44, "site_moments_μB": {"Cr": 2.95, "Se": -0.1}, "with_spin_orbit": {"sizes_of_spin_moments_μB": {"Cr": 2.95}, "net_spin_moment_μB_per_formula_unit": 5.99}, "without_it_on_the_same_k_points": {"sizes_of_spin_moments_μB": {"Cr": 2.95}, "net_spin_moment_μB_per_formula_unit": 5.99}, "list_of_orders": [{"order": "parallel spins", "energy_meV_per_magnetic_atom": 0}, {"order": "spins opposed in 1/4 of the Cr–Cr pairs at 3.83 Å and half at 6.63 Å", "energy_meV_per_magnetic_atom": 17.2}, {"order": "spins opposed in 1/3 of the Cr–Cr pairs at 3.83 Å and 2/3 at 6.63 Å", "energy_meV_per_magnetic_atom": 22}, {"order": "spins opposed in 2/3 of the Cr–Cr pairs at 3.83 Å and 1/3 at 6.63 Å", "energy_meV_per_magnetic_atom": 53}]}, "measured": ["The measured magnetic order is ferromagnetic, at low temperature (quoted by Tymoshenko et al., arXiv:1705.04642, 2017).", "The measured net moment is 6 ± 0.1 μB per formula unit, at 2 K, by magnetometry, on a single crystal (Guan et al., arXiv:1503.03190, 2015).", "A real order can be non-collinear, or repeat over a longer distance than any of the few arrangements that are calculated.", "A measured moment includes the orbital part, which a calculation without spin–orbit coupling leaves out.", "Measured: net moment 0.857 μB/atom (give or take 0.1, at 2 K, by magnetometry, on a single crystal).", "Measured: ordered moment 3 μB (for Cr, 2 K, saturation magnetization per Cr ion).", "Measured: saturation moment per atom 0.806 μB (spinel).", "Measured: saturation moment per atom 0.771 μB (spinel, 4 K)."], "structure": {"origin_choice": 2, "cell": {"a": 10.828}, "sites": [["Hg", "8a", 0.125, 0.125, 0.125], ["Cr", "16d", 0.5, 0.5, 0.5], ["Se", "32e", 0.2654, 0.2654, 0.2654]], "relaxed_in": "r²SCAN", "starting_structure": "a calculated one from the Materials Project"}, "ground_state": {"method": "r²SCAN", "program": "dft", "energy_above_hull_meV_per_atom": 0}, "notes_on_the_results": {"notes": ["By their coarse meshes of k-points, the list's energies can be several meV off.", "This is the lowest state found from six collinear starts. The list's distances and energies, per Cr, are from rougher runs with fewer k-points, on the structure relaxed from parallel spins. With the two compared states relaxed and with the full k-points, the best other state lies 17.2 meV per Cr higher. The gap depends on the magnetic order: on the k-points of the final runs in r²SCAN, an order with opposed spins at +17.2 meV per Cr has a gap of about 0.7 eV, where the given order has none. The list leaves out further states, from +61 up.", "It is a half-metal, with its gap in the majority spin.", "The ground state's bands, in r²SCAN, touch or overlap only slightly, and that functional can close a real gap."]}}